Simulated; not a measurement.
{"formula": "FePdAs6", "space_group": "C2/m", "property": "Bader charges", "method": {"name": "r²SCAN, with Bader's analysis of the density", "program": "our DFT code", "known_error": "In our tests on over 100 crystals, our DFT code's and VASP's mean charges of an element differed by 0.01 e in the median, and by about 0.3 e at most, in perchlorates, where our DFT code's match a calculation with all the electrons."}, "notes": ["Sites are numbered by element in the order of the structure's list, and are given only where an element's atoms differ by 0.05 e or more.", "A Bader charge is not an oxidation state: in a salt it's usually smaller, and in an alloy it also counts how the atoms share the space.", "Our own script averages the atoms' charges, and gives any maximum of the density on a bond between two like atoms of a non-metal or metalloid to those atoms.", "Electrons between the atoms, as in an electride, count as an atom's unless the density has a maximum there."], "caution": "The crystal's structure or ground state is in some doubt; see the notes after the results.", "structure": {"cell": {"a": 11.837, "b": 8.388, "c": 8.413, "beta": 134.7}, "sites": [["Fe", "4e", 0.25, 0.25, 0], ["Pd", "4f", 0.25, 0.25, 0.5], ["As", "4i", 0.1423, 0, 0.2852], ["As", "4i", 0.1658, 0, 0.0143], ["As", "8j", 0.0112, 0.352, 0.8579], ["As", "8j", 0.1471, 0.154, 0.6592]], "relaxed_in": "r²SCAN", "starting_structure": "a calculated one from the Alexandria database"}, "values": {"mean_charges_e": {"Fe": 0.28, "Pd": -0.14, "As": -0.02}, "charges_of_unlike_sites_e": {"As1": 0.03, "As2": -0.07, "As3": -0.02, "As4": -0.03}, "mean_basin_volumes_Å3": {"Fe": 11.4, "Pd": 17.3, "As": 19.8}}, "ground_state": {"method": "r²SCAN", "program": "our DFT code", "energy_above_hull_meV_per_atom": 0, "magnetic_order": "none"}, "notes_on_the_results": {"notes": ["The remaining notes are on the crystal's structure and ground state.", "The ground state's bands, in r²SCAN, touch or overlap only slightly, and that functional can close a real gap."]}, "run_times": {"this_property": ["Our DFT code, r²SCAN single point with Bader charges (16 atoms, 288 k-points): 27 s on 16 vCPUs (AMD EPYC)."]}}